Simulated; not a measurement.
{"formula": "K2CdSn", "space_group": "Cmcm", "property": "refractive index and optical absorption", "method": {"name": "r²SCAN by independent particles, moved to HSE06's gap, without excitons, local fields, phonons or spin–orbit coupling", "program": "dft", "known_error": "In our tests on 54 crystals with direct gaps over 1.2 eV, it missed the refractive index measured below the gap by 3% on average, while Abbe numbers were about a quarter too high, and absorption near the edge was often only half the measured."}, "notes": ["Coordinates of k are in the reciprocal axes of the conventional cell.", "The remaining notes are on the crystal's structure and ground state.", "The crystal's relaxation began in space group Ama2 with 8 atoms in the primitive cell, and ended within 0.03 Å of the higher symmetry of space group Cmcm."], "caution": "The crystal's structure or ground state is in some doubt; see the notes after the results.", "structure": {"cell": {"a": 10.928, "b": 8.58, "c": 6.457}, "sites": [["K", "8g", 0.172, 0.3567, 0.25], ["Cd", "4a", 0, 0, 0], ["Sn", "4c", 0, 0.7364, 0.25]], "relaxed_in": "r²SCAN", "starting_structure": "a calculated one from the Materials Project"}, "values": {"refractive_index_at_long_wavelengths": 3.43, "electronic_permittivity": 11.8, "refractive_index_at_589_nm": 4.16, "refractive_index_at_589_nm_by_polarisation": {"along a": 2.47, "along b": 5.11, "along c": 4.46}, "birefringence_at_long_wavelengths": 0.843, "birefringence_at_589_nm": 2.64, "abbe_number": null, "onset_of_direct_absorption_at_1_per_μm_eV": 0.63, "onset_above_band_gap_eV": 0.34, "onset_of_direct_absorption_at_10_per_μm_eV": 1.52, "direct_absorption_at_589_nm_per_μm": 51, "efficiency_of_an_ideal_solar_cell_0.5_μm_thick_by_direct_absorption_percent": 3.7}, "ground_state": {"method": "r²SCAN", "program": "dft", "energy_above_hull_meV_per_atom": 0, "magnetic_order": "none"}, "notes_on_the_results": {"notes": ["Every transition is moved up by 0.13 eV, which makes the least direct gap 0.60 eV, as in HSE06. The band gap in HSE06 is 0.29 eV, and without phonons nothing is absorbed between the two.", "The transition across r²SCAN's least direct gap, at a point near k = (1, 0.15, 0), is weak: its Kane energy 2|p|²/m is 0.32 eV, as a mean over polarisations (0.96 along a, 0.00 along b and 0.00 along c). The first transition at that point whose mean Kane energy is 1 eV or more lies 1.66 eV higher.", "Some polarisation reaches 1 per μm at 0.60 eV, and at 0.92 eV all of them do, a spread of 0.32 eV. By axis, it is first reached at 0.60 eV along a, 0.84 eV along b and 0.92 eV along c.", "Up to 8 eV, the mean ε₂, smoothed, has peaks of 21 at 2.2 eV and 6.0 at 4.7 eV.", "Light of 589 nm lies above the direct gap, so the index there is the real part of a complex one, which we haven't tested and which can change fast with the wavelength. The mean index doesn't rise from 656 nm to 486, where it is 4.75 and 2.51, so it has no Abbe number.", "Sunlight (AM1.5G) offers 69.0 mA/cm² above the band gap of 0.29 eV, of which a film 500 nm thick on a mirror, with no reflection at its front, absorbs 59.8 by direct transitions. With only the radiative loss of a perfect absorber with that gap, a film's efficiency would be 3.7%.", "The onsets share the error of HSE06's gap. In our tests on 27 semiconductors to which it gave under 1 eV, HSE06 missed the measured gap by 0.2 eV on average.", "The remaining notes are on the crystal's structure and ground state.", "Learned potentials relaxed some other structures of this formula and put them higher, and DFT didn't calculate them, so one may still be lower.", "In r²SCAN, a gap as narrow as this crystal's is often half the real one, or less."]}, "run_times": {"this_property": ["HSE06 single point with band energies, 2 runs (8 atoms, 75 k-points): 30 s (bands at 5 k-points) and 39 s (bands at 6 k-points) on 16 vCPUs (AMD EPYC).", "r²SCAN single point with independent-particle optics, 2 runs (8 atoms, 120 k-points): 20 s (1 k-point for the optics, 12 empty bands) and 3.8 min (52 empty bands) on 4 vCPUs (AMD EPYC).", "Together these used 35 vCPU-minutes."]}}